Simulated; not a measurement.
{"film": "amorphous In–Ga–Zn oxide (In:Ga:Zn = 4:2:3)", "defect": "an oxygen vacancy", "method": "Plane-wave PAW DFT in VASP 6.6.1, with the potentials In_d, Ga_d_GW, Zn, O and H, at 450 eV, in a periodic amorphous cell of about 72 metal atoms, made self-consistent at the one k-point (¼, ¼, ¼). Each run begins with a rough one in PBEsol, which in a charged cell gives a BRMIX warning, as it starts from neutral atoms. Every run is a single point at a structure that r²SCAN relaxed in our DFT code, in a cell that a learned potential had quenched. A defect's structure is a minimum from a search about one site. It needn't be the lowest there, nor its charge the stable one. The cell has one defect for about 100 O, and a uniform background cancels any charge. Its O are matched to the perfect film's by the least movement, which also names any vacant site, and a distance from the defect is from the nearest of that site and its H. r²SCAN and LAK are meta-GGAs, and HSE06 is a screened hybrid. A quadrupole coupling, as NMR sees it, is C_Q = eQV_zz/h, where V_zz is the largest principal value in size of the electric field gradient at the nucleus, with the atoms at rest and no spin. η is that tensor's asymmetry, from 0 to 1, and near 1 the sign of C_Q means little. Q is 2.85783 for ²H, −25.58 for ¹⁷O, 772 for ¹¹⁵In, 107 for ⁷¹Ga and 122 for ⁶⁷Zn, in mb (Pyykkö, Mol. Phys. 116, 1328, 2018), the last good to 8%. The cores are frozen, so their polarisation is left out. The atoms described are any H, any hydroxyl's O, the nearest metal to any H on metal and, where electrons are trapped, the nearby metal or pair of metals whose spheres gain most s electrons in r²SCAN. Beside an H, those must also match the metals that hold the electrons in our DFT code. If that leaves no O or no metal, the most changed one is added, which is that within 4 Å whose 1s level the defect moves most, up or down. In, Ga and Zn count as bonded to O within 2.65, 2.35 and 2.5 Å, and to H within 2.45, 2.2 and 2.25, and H to O within 1.3.", "film's_making": "The film is modelled by 6 cubic, periodic and stoichiometric cells of 168 atoms, with no surface and no hydrogen of their own. A learned potential cooled each from a melt, at 10 K/ps from 1,900 to 700 K, at no pressure. 2 more of this film's cells were dropped for beginning to crystallise. r²SCAN relaxed the cells to zero pressure, though a cube keeps a shear stress of about 1 GPa, and aged them: it put a vacancy (neutral, and +2) or a proton at each O, or a hydride beside each metal atom, relaxed, undid that and relaxed again, and kept any form that was over 0.04 eV lower with no O–O or metal–metal bond. A wider search can still find lower ones. A sputtered or ALD film isn't made so, and its structure may differ.", "known_errors": "Against PySCF's r²SCAN with all electrons in 11 small molecules, the gradients at In, Ga and Zn were on average 10 to 12% too small with the usual potentials, and 2 to 4% with semicore ones, which free the next s and p shells. With either they were about 4% too small at O, and 3% too large at H. In four cells of amorphous InGaZnO₄, semicore potentials raised In's by 10%, Ga's by 9% and Zn's by 4%. No value here is corrected for that. In five defects' cells with the usual potentials, a cutoff of 600 eV or four k-points moved an element's in r²SCAN by under 1% on average. No larger cell was tried, and no second code has repeated a film.", "lab_check": "Against seven measured couplings of Zn, Ga and O in crystalline oxides and hydroxides, r²SCAN's median miss was 20%, which misses our bar of 15%, LAK's 20% and HSE06's 18%. r²SCAN's were 20 to 26% too small at three Ga, 43% at the one Zn, and up to 17% too large at three O. With semicore potentials, which we tried afterwards, its median miss was 18%. We found none at In or H, or in a film.", "series": "Quadrupole couplings: oxygen vacancies in amorphous In–Ga–Zn oxide (In:Ga:Zn = 4:2:3)", "cell": {"name": "cell 2, site 107", "atoms_with_no_defect": "In32 Ga16 Zn24 O96", "side_Å": 12.93, "film's_density_g/cm³": 6.04}, "charge": "0", "metals_about_the_vacant_site_in_the_perfect_film": "InGaZn2", "atoms_within_4_Å_of_the_defect_or_described_below,_by_their_numbers_in_this_cell,_xyz_in_Å": "the vacant site: 0.00 0.00 0.00; Ga 42: 0.41 1.31 0.98; Zn 51: 0.99 0.55 -1.56; Zn 71: 1.63 -1.05 0.27; O 117: -1.98 -0.32 -1.90; O 103: -0.43 1.00 2.65; In 18: -2.60 -1.25 -0.09; O 114: -0.47 2.97 0.63; O 127: 0.61 -1.77 2.47; O 118: 2.76 -0.51 -1.44; O 125: -2.24 -1.08 1.96; O 75: 1.40 -2.78 -0.65; O 101: 0.89 2.52 -1.73; Ga 40: -0.75 -0.71 3.08; O 110: 2.12 2.06 1.38; O 99: 0.59 -0.12 -3.28; O 122: 3.19 -0.92 1.43; Ga 33: -1.08 -0.86 -3.44; In 17: -1.07 3.29 -1.46; O 163: -2.14 -3.05 -0.95; Zn 63: 2.48 2.99 -0.39; In 0: -0.22 -3.66 -1.59", "nuclei": [{"nucleus": "¹⁷O of atom 117", "is": "the most changed O within 4 Å", "neighbours_(and_how_many_O_each_metal_has)": "Ga at 1.87 Å (4 O), In at 2.13 Å (4 O), In at 2.16 Å (5 O)", "from_the_defect_Å": 2.76, "in_the_perfect_film": "Ga at 1.84 Å (4 O), In at 2.10 Å (5 O), In at 2.13 Å (5 O)", "moved_from_there_Å": 0.34, "in_the_perfect_film_in_r²SCAN": {"C_Q_MHz": 4.75, "η": 0.79}, "C_Q_MHz": {"r²SCAN": 4.48, "LAK": -4.29, "HSE06": 4.7}, "η": {"r²SCAN": 1.0, "LAK": 0.96, "HSE06": 0.98}}, {"nucleus": "⁷¹Ga of atom 42", "is": "a metal with a share of the trapped electrons", "neighbours": "O at 1.89, 1.91 and 1.91 Å; nearest metal Zn at 2.71 Å", "from_the_defect_Å": 1.69, "in_the_perfect_film": "O at 1.83, 1.85, 1.86 and 1.88 Å; nearest metal Zn at 3.05 Å", "moved_from_there_Å": 0.27, "s_electrons_gained_in_r²SCAN": 0.08, "in_the_perfect_film_in_r²SCAN": {"C_Q_MHz": 6.3, "η": 0.59}, "C_Q_MHz": {"r²SCAN": -12.0, "LAK": -13.4, "HSE06": -13.1}, "η": {"r²SCAN": 0.82, "LAK": 0.72, "HSE06": 0.78}}], "other_atoms_within_4_Å": {"columns": "the atom (and its neighbours), its distance from the defect in Å, C_Q in MHz in the perfect film in r²SCAN, the same here in r²SCAN, LAK and HSE06, and η here in r²SCAN", "rows": ["Zn 51 (3 O, was 4 O) 1.92 21.9 27.4 27.7 27.8 0.48", "Zn 71 (3 O, was 5 O) 1.96 -16.7 -14.0 14.4 14.6 0.95", "O 103 (InGa2) 2.87 5.01 4.95 4.60 5.17 0.53", "In 18 (4 O, was 5 O) 2.89 259 382 375 400 0.29", "O 114 (In2GaZn) 3.08 -2.58 -2.70 -2.60 -2.73 0.90", "O 127 (Ga2Zn, was Ga2Zn2) 3.10 2.21 2.12 1.92 2.30 0.65", "O 118 (InGaZn2) 3.16 3.60 3.99 3.73 4.18 0.59", "O 125 (In2GaZn) 3.17 -3.45 -4.13 -3.90 -4.33 0.42", "O 75 (In3Zn) 3.18 2.67 3.19 3.04 3.27 0.40", "O 101 (In2Zn2) 3.18 2.09 2.57 2.39 2.68 0.52", "Ga 40 (4 O) 3.25 16.8 20.9 20.9 21.8 0.84", "O 110 (GaZn3) 3.26 3.32 2.43 2.31 2.57 0.52", "O 99 (InGaZn) 3.34 5.39 5.53 5.22 5.74 0.26", "O 122 (Zn4) 3.61 -1.76 -1.59 -1.51 -1.59 0.57", "Ga 33 (4 O) 3.71 -8.4 -8.2 -8.3 -8.4 0.17", "In 17 (5 O) 3.75 215 208 205 216 0.13", "O 163 (In2Ga) 3.85 6.14 6.49 6.19 6.64 0.18", "Zn 63 (5 O) 3.91 6.3 7.3 7.4 7.1 0.74", "In 0 (5 O) 4.00 -172 -191 -188 -202 0.33"]}, "run_times": ["r²SCAN ground state, with core levels and field gradients, in VASP, 2 runs (167 to 168 atoms): 508 to 1,368 s each on 16 vCPUs (AMD EPYC, Intel Xeon).", "LAK ground state, with core levels and field gradients, in VASP (167 atoms): 990 s on 16 vCPUs (AMD EPYC).", "HSE06 ground state, with core levels and field gradients, in VASP (167 atoms): 3,853 s on 16 vCPUs (AMD EPYC)."]}